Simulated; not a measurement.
{"material": "amorphous SiO₂/largely crystalline HfO₂ with an oxide layer of 50% Ta and 50% W, at 3.6×10¹⁴ cations/cm²", "family": "thinner and thicker dipole layers between amorphous silica and largely crystalline hafnia", "design": {"dopant": "W", "codopant": "Ta", "share": 50, "cations": 4}, "added_cations_1e14_per_cm2": {"Ta": 1.81, "W": 1.81}, "method": "Learned potentials made this structure. NEP89 quenched the two films, and PET-MAD relaxed them, and then, with every mass set to 25 u, melted the middle of the stack at 5000 K, held it at 3200 K for 4.5 ps, cooled it to 1400 K in 9 ps and then to 100 K, and relaxed it. r²SCAN at 500 eV (PAW, Γ point, dipole correction) then relaxed it for up to 12 steps, towards 0.12 eV/Å. Atoms tagged 0 stayed where the potentials put them, and those tagged 2 moved as one body. The undoped stacks' and crystalline oxides' values were calculated beforehand in the DFT code, with the same PAW files. A threshold shift is the vacuum step of a blank, which is the same stack with a layer of HfO₂, less this stack's. The blank's layer has as many cations as this one. What HSE06 adds to the blank is taken from a blank with eight. No cell was tested for whether bonds still join the silica to the hafnia.", "check_against_measurements": "At this dose the method failed its check. With La, Al and Y, mean shifts from the blank were 0.165 V off, where predicting no shift gives 0.166, though the three came out in the measured order. From the stack with no layer, which wasn't the check's zero, they were 0.05 V off. The measured values were interpolated or scaled from other doses, and the other elements and quantities are unchecked at this one. Measured with Ta alone, in other stacks: about +0.1 V from a cap of unknown dose (Sato et al., VLSI Symposium 2008). No measured shift was compared for W.", "limits": "There is no silicon channel, gate metal or fixed charge, and the layer was put at the interface by hand. The potentials have no explicit long-range electrostatics. PET-MAD's energies favour large dipoles more than r²SCAN's do, so it probably exaggerates differences between layers. The slab's free faces can set its gap. The melt's height is fixed by an assumed volume for each oxide, which the added thickness mostly repeats.", "note": "This is one small glass. Its step scatters from glass to glass by 0.6 to 1.2 V, depending on the layer, so only the mean of many is a prediction. A state's shares are as the DFT code divides it among the atoms, and another division would give other shares.", "zero_of_the_shifts": "The blank only adds HfO₂ to HfO₂, which should shift nothing, yet its vacuum step lies 0.21 ± 0.05 V from that of the stack with no layer, for an unknown cause. So the zero of these shifts is unsure by about that much, and those from the blank were mostly more negative than the measured ones. This layer's mean shift is negative from the blank and positive from the stack with no layer, so the calculation doesn't show which way it moves a threshold.", "threshold_shift_of_all_cells_V": {"mean": -0.165, "standard_error": 0.078, "cells": 126, "mean_from_the_stack_with_no_layer": 0.047}, "r2SCAN": {"vacuum_step_hafnia_less_silica_eV": -1.274, "slab_gap_eV": 3.13, "highest_filled_state_shares": {"O": 0.95, "Si": 0.0, "Hf": 0.05, "W": 0.0, "Ta": 0.0}, "lowest_empty_state_shares": {"O": 0.38, "Si": 0.01, "Hf": 0.03, "W": 0.52, "Ta": 0.06}, "threshold_shift_V": 0.315, "largest_force_left_eV_per_angstrom": 0.095, "dopants": {"Ta": {"effective_coordination_number": 5.86, "oxygen_bond_angstrom": 1.999, "share_of_its_oxygens_on_Si": 0.08, "share_of_its_oxygens_on_Hf": 0.85}, "W": {"effective_coordination_number": 4.33, "oxygen_bond_angstrom": 1.822, "share_of_its_oxygens_on_Si": 0.1, "share_of_its_oxygens_on_Hf": 0.7}}, "Si_O_Si_bridges": 44, "oxygens_on_one_Si": 9, "O_O_bonds": 0}, "structure_from_the_learned_potentials": {"cell_angstrom": [10.5, 10.5, 28.0], "elements": "O O O Si O O Si Si O O O O O O Si O O Si Si O O O Si O O Si Si Si Si O O O Si Si O O O O O O O O O Si O Si O O O O O O Si Si Si O Si O Si O Si O O Si O Si Si O O O O O O O Hf O O O Hf O O O Hf O O O O Hf Hf Hf O Hf Hf Hf O Hf Hf O Hf O Hf Hf O O O Hf Hf O O O O O Hf O O O Hf O O O Hf Hf O Hf O Hf Hf O O O O O O O O O Hf O O O O O O O O O O O W O O O O O W Ta Ta O O", "tags": "001010111011001110000110000011110101011110001100110011000111111100001100212122211211121222112121112111212212211112122212222121111112221122221212111111111111111", "positions_angstrom": [[1.993, 1.491, 8.659], [4.124, 2.274, 7.262], [2.879, 4.631, 14.567], [9.264, 4.665, 5.738], [4.308, 6.685, 16.487], [5.684, 2.677, 5.231], [4.528, 10.246, 9.258], [3.99, 4.128, 10.892], [7.668, 9.131, 11.842], [8.797, 4.752, 7.293], [4.436, 9.832, 17.313], [0.845, 7.917, 10.142], [2.145, 7.383, 7.722], [10.11, 0.345, 8.415], [6.412, 5.657, 10.189], [9.216, 7.017, 11.347], [3.513, 3.512, 9.494], [0.971, 0.713, 7.652], [4.201, 2.12, 5.657], [4.209, 0.537, 5.294], [8.827, 8.846, 5.748], [4.953, 3.028, 11.673], [8.734, 10.265, 8.985], [0.707, 1.694, 6.369], [6.186, 9.282, 5.727], [2.077, 8.446, 6.49], [9.853, 7.606, 6.058], [4.667, 9.713, 6.115], [5.156, 1.428, 11.421], [2.939, 8.508, 12.104], [7.352, 5.025, 11.412], [6.672, 4.8, 8.829], [0.854, 7.152, 8.687], [8.766, 4.129, 11.211], [7.365, 2.613, 7.362], [4.879, 5.456, 10.597], [4.688, 10.034, 7.704], [0.73, 2.554, 12.87], [6.007, 6.24, 18.314], [8.858, 8.783, 9.55], [3.99, 0.487, 12.09], [10.065, 7.369, 7.684], [2.804, 2.816, 5.084], [7.881, 3.848, 8.279], [5.135, 1.18, 9.788], [7.909, 0.246, 11.799], [1.689, 9.894, 7.094], [1.978, 3.761, 7.36], [0.602, 5.724, 9.488], [6.885, 7.18, 10.118], [3.549, 8.567, 5.814], [7.71, 10.076, 7.751], [1.912, 7.884, 13.162], [0.228, 6.512, 10.95], [2.926, 2.761, 8.229], [8.186, 3.61, 5.065], [1.425, 3.113, 5.975], [2.985, 10.036, 9.83], [8.124, 8.029, 10.75], [5.277, 5.873, 13.416], [3.663, 9.609, 11.261], [8.256, 0.668, 10.243], [6.542, 1.051, 12.133], [7.157, 9.92, 15.844], [9.304, 6.249, 5.321], [7.235, 2.443, 5.739], [7.643, 9.903, 6.14], [7.726, 0.898, 5.449], [8.697, 3.526, 9.693], [2.763, 4.476, 11.814], [0.268, 4.088, 5.405], [0.856, 7.983, 5.506], [8.303, 4.734, 22.883], [9.523, 7.992, 19.238], [1.758, 2.982, 22.507], [0.015, 4.249, 14.709], [8.3, 1.235, 22.878], [0.287, 9.983, 21.121], [9.673, 8.232, 21.408], [1.803, 0.096, 16.912], [4.26, 4.407, 19.128], [0.285, 2.984, 21.119], [5.542, 4.344, 17.536], [10.216, 4.824, 11.573], [7.295, 0.116, 17.416], [3.01, 9.989, 20.923], [6.488, 2.589, 18.209], [1.759, 9.982, 22.509], [1.759, 6.481, 22.502], [7.01, 6.482, 22.51], [0.035, 1.19, 15.482], [3.012, 2.838, 18.783], [4.425, 8.234, 21.405], [2.86, 10.012, 18.71], [3.053, 8.234, 22.875], [0.083, 9.661, 15.496], [8.031, 6.426, 18.784], [0.94, 7.91, 16.304], [7.006, 2.982, 22.507], [4.221, 1.179, 19.157], [8.368, 3.082, 18.771], [1.26, 4.381, 13.074], [0.61, 1.233, 22.935], [8.593, 9.619, 15.205], [3.054, 4.732, 22.873], [9.673, 1.232, 21.407], [8.515, 9.84, 18.802], [5.862, 8.236, 22.935], [5.535, 2.981, 21.117], [1.559, 2.988, 17.447], [9.37, 1.281, 19.204], [9.555, 2.909, 17.198], [5.383, 1.131, 17.185], [3.012, 6.484, 20.919], [9.349, 6.522, 17.203], [5.538, 6.484, 21.12], [4.42, 1.232, 21.407], [0.612, 4.735, 22.933], [2.959, 7.21, 14.231], [8.261, 9.983, 20.924], [7.008, 9.983, 22.507], [9.671, 4.733, 21.408], [8.304, 8.232, 22.881], [6.964, 4.474, 13.762], [0.612, 8.23, 22.933], [9.099, 4.721, 15.985], [9.625, 2.207, 13.949], [6.128, 0.59, 15.372], [8.0, 3.219, 15.002], [6.375, 8.513, 16.119], [1.604, 1.166, 19.167], [8.26, 6.483, 20.925], [0.288, 6.482, 21.113], [5.861, 4.732, 22.932], [5.525, 4.571, 15.471], [9.97, 9.961, 17.501], [4.424, 4.732, 21.403], [5.859, 1.232, 22.933], [3.006, 2.978, 20.92], [3.052, 1.234, 22.883], [9.239, 4.8, 19.38], [8.257, 2.986, 20.923], [1.559, 8.495, 18.923], [5.54, 9.984, 21.114], [1.374, 5.862, 18.156], [1.123, 6.614, 12.428], [7.055, 8.358, 18.689], [4.264, 8.347, 19.221], [0.553, 7.34, 17.95], [7.608, 4.674, 17.529], [4.22, 2.762, 17.041], [5.078, 9.21, 10.45], [8.063, 5.754, 14.578], [9.013, 0.665, 12.879], [4.128, 5.862, 14.791], [5.338, 7.98, 17.686], [0.502, 1.448, 17.549], [0.922, 8.943, 13.819], [8.411, 3.284, 12.547]]}, "structure_after_r2SCAN": {"cell_angstrom": [10.5, 10.5, 28.0], "elements": "O O O Si O O Si Si O O O O O O Si O O Si Si O O O Si O O Si Si Si Si O O O Si Si O O O O O O O O O Si O Si O O O O O O Si Si Si O Si O Si O Si O O Si O Si Si O O O O O O O Hf O O O Hf O O O Hf O O O O Hf Hf Hf O Hf Hf Hf O Hf Hf O Hf O Hf Hf O O O Hf Hf O O O O O Hf O O O Hf O O O Hf Hf O Hf O Hf Hf O O O O O O O O O Hf O O O O O O O O O O O W O O O O O W Ta Ta O O", "tags": "001010111011001110000110000011110101011110001100110011000111111100001100212122211211121222112121112111212212211112122212222121111112221122221212111111111111111", "positions_angstrom": [[1.993, 1.491, 8.659], [4.124, 2.274, 7.262], [2.696, 4.132, 14.518], [9.264, 4.665, 5.738], [4.105, 6.02, 16.398], [5.684, 2.677, 5.231], [4.49, 10.182, 9.254], [3.988, 3.999, 10.941], [7.541, 8.945, 11.772], [8.797, 4.752, 7.293], [4.252, 9.048, 17.131], [0.829, 7.854, 10.163], [2.145, 7.383, 7.722], [10.11, 0.345, 8.415], [6.394, 5.51, 10.223], [9.207, 6.884, 11.299], [3.551, 3.448, 9.51], [0.971, 0.713, 7.652], [4.201, 2.12, 5.657], [4.209, 0.537, 5.294], [8.827, 8.846, 5.748], [4.954, 2.886, 11.741], [8.742, 10.21, 8.977], [0.707, 1.694, 6.369], [6.186, 9.282, 5.727], [2.077, 8.446, 6.49], [9.853, 7.606, 6.058], [4.667, 9.713, 6.115], [5.118, 1.276, 11.455], [3.069, 8.238, 12.052], [7.334, 4.789, 11.4], [6.635, 4.719, 8.831], [0.854, 7.152, 8.687], [8.757, 3.92, 11.171], [7.365, 2.613, 7.362], [4.868, 5.333, 10.659], [4.688, 10.034, 7.704], [0.71, 2.227, 12.718], [5.816, 5.477, 18.16], [8.839, 8.71, 9.528], [3.973, 0.301, 12.105], [10.065, 7.369, 7.684], [2.804, 2.816, 5.084], [7.881, 3.848, 8.279], [5.093, 1.099, 9.824], [7.829, 0.042, 11.757], [1.689, 9.894, 7.094], [1.978, 3.761, 7.36], [0.604, 5.676, 9.426], [6.883, 7.017, 10.103], [3.549, 8.567, 5.814], [7.71, 10.076, 7.751], [2.026, 7.555, 13.058], [0.221, 6.388, 10.901], [2.926, 2.761, 8.229], [8.186, 3.61, 5.065], [1.425, 3.113, 5.975], [2.954, 9.935, 9.837], [8.111, 7.892, 10.696], [5.195, 5.292, 13.33], [3.666, 9.436, 11.234], [8.2, 0.559, 10.244], [6.51, 0.9, 12.166], [7.01, 9.152, 15.662], [9.304, 6.249, 5.321], [7.235, 2.443, 5.739], [7.643, 9.903, 6.14], [7.726, 0.898, 5.449], [8.713, 3.422, 9.627], [2.723, 4.263, 11.833], [0.268, 4.088, 5.405], [0.856, 7.983, 5.506], [8.116, 3.921, 22.72], [9.35, 7.218, 19.083], [1.571, 2.168, 22.344], [-0.1, 3.766, 14.64], [8.113, 0.422, 22.716], [0.1, 9.169, 20.959], [9.486, 7.418, 21.245], [1.606, -0.666, 16.747], [4.094, 3.61, 18.975], [0.098, 2.17, 20.957], [5.368, 3.574, 17.375], [10.176, 4.652, 11.525], [7.127, -0.665, 17.248], [2.823, 9.176, 20.761], [6.318, 1.806, 18.013], [1.572, 9.169, 22.346], [1.572, 5.668, 22.34], [6.823, 5.669, 22.348], [-0.082, 0.572, 15.344], [2.868, 2.041, 18.621], [4.238, 7.421, 21.242], [2.681, 9.218, 18.538], [2.866, 7.421, 22.712], [-0.048, 9.039, 15.321], [7.822, 5.65, 18.664], [0.667, 7.169, 16.032], [6.819, 2.168, 22.345], [4.061, 0.374, 18.983], [8.187, 2.298, 18.607], [1.146, 4.053, 12.993], [0.423, 0.42, 22.772], [8.454, 8.924, 15.012], [2.866, 3.918, 22.71], [9.486, 0.419, 21.245], [8.355, 9.06, 18.633], [5.675, 7.423, 22.773], [5.348, 2.168, 20.954], [1.409, 2.234, 17.301], [9.204, 0.498, 19.036], [9.391, 2.173, 17.055], [5.21, 0.349, 16.99], [2.825, 5.671, 20.756], [9.078, 5.85, 17.059], [5.35, 5.671, 20.958], [4.233, 0.418, 21.245], [0.425, 3.922, 22.77], [2.997, 6.751, 14.097], [8.074, 9.17, 20.761], [6.821, 9.169, 22.344], [9.484, 3.92, 21.245], [8.116, 7.419, 22.718], [6.829, 3.896, 13.603], [0.425, 7.416, 22.771], [8.898, 4.088, 15.872], [9.652, 1.783, 13.86], [5.951, -0.205, 15.191], [7.882, 2.608, 14.829], [6.251, 7.737, 15.968], [1.443, 0.385, 19.004], [8.073, 5.669, 20.762], [0.1, 5.669, 20.951], [5.674, 3.919, 22.769], [5.35, 3.934, 15.342], [9.793, 9.195, 17.326], [4.237, 3.919, 21.24], [5.672, 0.419, 22.771], [2.819, 2.165, 20.757], [2.865, 0.421, 22.72], [9.057, 4.011, 19.214], [8.07, 2.173, 20.76], [1.373, 7.716, 18.694], [5.352, 9.17, 20.952], [1.1, 5.119, 17.862], [1.151, 6.37, 12.316], [6.884, 7.594, 18.568], [4.09, 7.597, 19.073], [0.321, 6.623, 17.701], [7.422, 3.91, 17.407], [4.057, 1.983, 16.866], [5.07, 9.104, 10.381], [7.893, 5.153, 14.502], [8.993, 0.284, 12.817], [4.015, 5.292, 14.684], [5.192, 7.25, 17.548], [0.323, 0.726, 17.412], [1.037, 8.605, 13.721], [8.444, 2.947, 12.418]]}, "run_times": ["melt and quench of 2 cells with the learned potential PET-MAD, 64 runs (159 atoms): 2,509 to 5,052 s each on 4 vCPUs (AMD EPYC, Intel Xeon).", "r²SCAN relaxation, 128 runs (159 atoms): 104 to 680 s each on 16 vCPUs (AMD EPYC, Intel Xeon).", "HSE06 single point, 4 runs (159 atoms): 399 to 726 s each on 16 vCPUs (AMD EPYC)."]}